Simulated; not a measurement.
{"formula": "Tl2SeO4", "space_group": "P2_12_12_1", "property": "band gap", "method": {"name": "HSE06, without phonons or spin–orbit coupling, but for the values that name the coupling", "program": "dft", "known_error": "In our tests on 56 compounds of Tl, Pb or Bi, HSE06 without spin–orbit coupling missed the measured gap by 0.5 eV on average, and was usually too wide."}, "notes": ["HSE06's band edges were sought on its k-mesh, at points where the ground state's bands lie at or near their edges, and where its own levels pointed to a narrower gap. So a place that symmetry doesn't fix is usually taken from those bands, and is only rough.", "The change that spin–orbit coupling makes to the gap is from HSE06 made self-consistent with it.", "HSE06's band edges weren't searched for again with the coupling, so its gap with that may really be narrower.", "In our tests on 16 gaps under 4 eV, HSE06 with the coupling was 0.2 eV narrower than measured on average, and it can be 1 eV narrower in an ionic crystal.", "Coordinates of k are in the reciprocal axes of the conventional cell."], "caution": "The crystal's structure or ground state is in some doubt; see the notes after the results.", "values": {"band_gap_eV": 4.6, "gap_type": "indirect", "valence_top_at": "near k = (0.5, 0.5, 0.33)", "conduction_bottom_at": "near k = (0.34, 0.48, 0)", "least_direct_gap_eV": 4.64, "least_direct_gap_at": "near k = (0.38, 0.44, 0.01)", "band_gap_with_spin_orbit_eV": 4.42, "least_direct_gap_with_spin_orbit_eV": 4.47}, "structure": {"cell": {"a": 6.325, "b": 7.905, "c": 10.629}, "sites": [["Tl", "4a", 0.0256, 0.0768, 0.0801], ["Tl", "4a", 0.0262, 0.2431, 0.7148], ["Se", "4a", 0.0095, 0.5461, 0.0843], ["O", "4a", 0.0513, 0.9487, 0.5492], ["O", "4a", 0.0781, 0.7429, 0.0519], ["O", "4a", 0.1976, 0.0378, 0.3207], ["O", "4a", 0.2102, 0.4501, 0.1532]], "relaxed_in": "r²SCAN", "starting_structure": "a calculated one from the Materials Project"}, "ground_state": {"method": "r²SCAN", "program": "dft", "energy_above_hull_meV_per_atom": 0, "band_gap_eV": 3.85, "band_gap_with_spin_orbit_eV": 3.68, "magnetic_order": "none"}, "notes_on_the_results": {"notes": ["At their nearest, the two edges' k-points lie 0.25 Å⁻¹ apart.", "The remaining notes are on the crystal's structure and ground state.", "The ground state's band edges weren't searched for again with spin–orbit coupling, so its gap with that may be too wide."]}, "run_times": {"this_property": ["HSE06 single point with band energies, 2 runs (28 atoms): 40 s (8 k-points, bands at 3 k-points) and 56 s (12 k-points, bands at 10 k-points) on 16 vCPUs (AMD EPYC).", "HSE06+SOC single point with band energies (28 atoms, 8 k-points, bands at 3 k-points): 5.1 min on 32 vCPUs (Intel Xeon).", "Together these used 3.1 vCPU-hours."]}}